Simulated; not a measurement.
{"formula": "Ni6As", "space_group": "P4/mmm", "property": "relaxed structure and formation energy", "method": {"name": "r²SCAN", "program": "dft", "known_error": "On magnetic metals in our tests, it missed measured formation enthalpies by 0.08 eV per atom and volumes by 2% on average. Its competing phases and elements may have used any of our builds. Put on one zero, their energies agreed within 0.13 meV per atom in nine of ten, but about one magnetic run in fifty ended in another state."}, "notes": ["A learned potential took the relaxation's first steps, and DFT finished it. No distortion of lower symmetry was looked for, except any that an order of spins or orbitals brings, so the crystal may be unstable against one.", "The hull is built from a list of measured and predicted phases of these elements, in the same method. Most of those were relaxed by a learned potential and then loosely by DFT, which in a few left the potential's cell as it was.", "In our tests the cohesive energies of 22 transition metals missed by 0.4 eV per atom on average, and a compound carries its elements' errors in proportion.", "The states at the Fermi level are averaged over about 0.1 eV.", "A label such as Ni1 counts that element's sites, in the structure's order.", "The formation energy is relative to ferromagnetic fcc Ni and black As (not its usual form).", "Our list of phases has no other structure of this formula, so none was compared.", "r²SCAN can give a metal moments that are too large, or that the real one lacks, and can choose the wrong order."], "structure": {"cell": {"a": 3.535, "c": 6.549}, "sites": [["Ni", "1a", 0, 0, 0], ["Ni", "1c", 0.5, 0.5, 0], ["Ni", "4i", 0, 0.5, 0.2624], ["As", "1b", 0, 0, 0.5]], "relaxed_in": "r²SCAN", "before_relaxation": {"source": "a calculated one from the Alexandria database", "space_group": "P4/mmm", "cell": {"a": 3.567, "c": 6.614}, "sites": [["Ni", "1a", 0, 0, 0], ["Ni", "1c", 0.5, 0.5, 0], ["Ni", "4i", 0, 0.5, 0.2653], ["As", "1b", 0, 0, 0.5]]}}, "values": {"formation_energy_eV_per_atom": -0.029, "energy_above_hull_meV_per_atom": 80, "cohesive_energy_eV_per_atom": 4.43, "band_gap_eV": 0.0, "states_at_fermi_level_per_eV_per_atom": 1.24, "unenhanced_sommerfeld_coefficient_mJ_per_K2_per_mol_of_atoms": 2.92, "density_g_per_cm3": 8.67, "volume_Å3_per_atom": 11.69, "magnetic_order": "antiferromagnetic", "kind_of_order_is_decided_in_this_method": true, "net_moment_μB_per_formula_unit": 0.0, "dimensions_of_bonding": 3, "is_polar": false, "nearest_neighbours_Å": {"Ni–As": 2.35, "Ni–Ni": 2.47}, "neighbours": {"Ni1": "12 Ni (8 at 2.47 and 4 at 2.50 Å) [cuboctahedron]", "Ni2": "12 Ni (8 at 2.47 and 4 at 2.50 Å) [cuboctahedron]", "Ni3": "2 As at 2.35 Å and 8 Ni (4 at 2.47 and 4 at 2.50 Å)", "As": "8 Ni at 2.35 Å [distorted AsNi₈ cube]"}, "lowest_mixture_of_other_formulas": [{"formula": "Ni", "share_of_atoms": 0.514}, {"formula": "Ni12As5", "space_group": "I4/m", "share_of_atoms": 0.486, "formation_energy_eV_per_atom": -0.224, "structure_is_by_analogy": true}], "energy_above_that_mixture_meV_per_atom": 80}, "run_times": {"relaxation_and_ground_state": ["The learned potential PET-OMat, first guess at the structure, which DFT may not use (7 atoms): 7 s on 4 vCPUs (Intel Xeon).", "r²SCAN single point, 7 runs: from 9 s (7 atoms, 100 k-points, spin-polarised) to 32 s (7 atoms, 1,000 k-points, spin-polarised) on 4 vCPUs (AMD EPYC), summing to 2.0 min.", "r²SCAN single point, 6 runs (spin-polarised): from 14 s to 19 s (both of those: 14 atoms, 256 k-points, light settings) on 16 vCPUs (AMD EPYC), summing to 1.7 min.", "r²SCAN relaxation, 2 runs (spin-polarised): 12 s (7 atoms, 486 k-points, 7 steps) and 31 s (14 atoms, 588 k-points, 5 steps) on 16 vCPUs (AMD EPYC).", "r²SCAN single point (7 atoms, 512 k-points, spin-polarised, light settings): 39 s on 4 vCPUs (AMD EPYC).", "r²SCAN single point with band energies (14 atoms, 588 k-points, bands at 156 k-points, spin-polarised): 28 s on 16 vCPUs (Intel Xeon).", "Together these used 57 vCPU-minutes."]}}